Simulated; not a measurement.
{"formula": "In3Sn4", "space_group": "I4/mmm", "property": "orbital make-up of the electronic states", "method": {"name": "r²SCAN, with Löwdin's projections of the states", "program": "our DFT code", "known_error": "In our tests on 61 crystals, our DFT code and VASP agreed within 0.05 eV on a centre and 1 point on a share nine times in ten, but another choice of orbitals often changes a share by 10 to 60% of itself, and typically moves a centre by 0.1 eV, or by 0.3 for an early metal's d and 0.7 for a metal's p."}, "notes": ["Our DFT code projects the states on free atoms' orbitals, made orthogonal by Löwdin's method, and our own script averages over energy, so counts and shares are approximate.", "A shell's centre is the mean energy of the middle 80% of its filled states, over all its element's atoms, and its marks are the means around their 10% and 90% points. Its count includes its share of the bonds, so a formally empty shell has one too.", "Energies are from the Fermi level, and states are counted down to −17 eV. A shell may have gaps between its marks, so its centre is a mean and needn't be a level. Weight in a distant band can pull a mark far out, and the centre too.", "Densities of states are of both spins, and are converged to about 5%, except beside narrow peaks and in dips. Those at the Fermi level are averaged over about 0.1 eV, so beside a steep edge they take in its tail.", "The rest of the states lies in shells that aren't named, such as most elements' outer s, or in no orbital, as between the atoms.", "These states are calculated without spin–orbit coupling, which would split In 5p and Sn 5p.", "The remaining notes are on the crystal's structure and ground state.", "r²SCAN puts grey tin, the reference for Sn, about 0.1 eV per atom too far below white tin, the metal (against the real difference in Mehl et al., arXiv:2010.07168). So a metal's formation energy can be about 0.1 eV too high for each Sn atom, as our fit to measured intermetallics also finds, with a wide scatter. That changes its energy above the hull only where elemental Sn is a competing phase."], "caution": "The crystal's structure or ground state is in some doubt; see the notes after the results.", "structure": {"cell": {"a": 3.236, "c": 36.162}, "sites": [["In", "2a", 0, 0, 0], ["In", "4e", 0, 0, 0.2855], ["Sn", "4e", 0, 0, 0.1433], ["Sn", "4e", 0, 0, 0.4279]], "relaxed_in": "r²SCAN", "starting_structure": "a calculated one from the Alexandria database"}, "values": {"filled_shells": {"In 5s": {"electrons_per_atom": 1.4, "centre_eV": -4.45, "lower_mark_eV": -8.3, "upper_mark_eV": -1.0}, "In 5p": {"electrons_per_atom": 1.7, "centre_eV": -3.8, "lower_mark_eV": -8.6, "upper_mark_eV": -0.6}, "Sn 5s": {"electrons_per_atom": 1.7, "centre_eV": -6.49, "lower_mark_eV": -9.9, "upper_mark_eV": -1.8}, "Sn 5p": {"electrons_per_atom": 2.3, "centre_eV": -3.3, "lower_mark_eV": -8.3, "upper_mark_eV": -0.6}}, "states_at_the_fermi_level_per_eV_per_atom": 0.48, "mean_states_per_eV_per_atom_in_ranges_from_the_fermi_level": {"−1.5 to 0 eV": 0.47, "−0.3 to 0 eV": 0.46, "0 to 0.3 eV": 0.49, "0 to 1.5 eV": 0.51}, "shares_at_the_fermi_level_percent": {"Sn 5p": 48, "In 5p": 27, "In 5s": 11, "Sn 5s": 11, "the rest": 3}, "states_at_the_fermi_level_per_eV_per_atom_of_its_element": {"In 5s": 0.13, "In 5p": 0.3, "Sn 5s": 0.089, "Sn 5p": 0.4}}, "ground_state": {"method": "r²SCAN", "program": "our DFT code", "energy_above_hull_meV_per_atom": 135, "magnetic_order": "none"}, "notes_on_the_results": {"notes": ["Within 1.5 eV of the Fermi level the density of states, per eV and atom and averaged over about 0.1 eV, is highest (0.57) at the upper end of that range. Within 1.5 eV of the Fermi level it is lowest (0.45) at the lower end of that range.", "The remaining notes are on the crystal's structure and ground state.", "The crystal's relaxation moved far from the starting structure."]}, "run_times": {"this_property": ["Our DFT code, r²SCAN single point with density of states (7 atoms, 11×11×11 k-mesh, 20×20×20 k-mesh for the density of states): 36 s on 16 vCPUs (Intel Xeon)."]}}